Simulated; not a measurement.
{"formula": "Y2MgZn2", "space_group": "Cmmm", "property": "optical response and colour of a metal", "method": {"name": "r²SCAN", "program": "dft", "known_error": "In our tests on 21 metals, its reflectance near 633 nm missed the measured one by 4 percentage points in the median, but by 19 to 28 in copper, TiN and AuAl₂, and in an earlier test by 38 in VN."}, "notes": ["The spectrum is that of independent particles, without local fields or spin–orbit coupling. The free electrons' damping isn't calculated, but taken as 0.1 eV. The transitions between bands are smeared by 0.1 eV, and their lifetimes, which would smooth peaks and dips, are left out.", "A reflectance is a flat surface's at normal incidence, and the colour is that of its mirror reflection in daylight. They and ε are means over polarisations. The film is free-standing and has that mean ε, and the sunlight is AM1.5G. The sphere is far smaller than the wavelength, and a value for a range is a mean over photon energy.", "The lowest plasmon is taken as the first energy at which ε₁ rises through zero with an ε₂ under 2, or under 5 if that zero is sharp. The strongest peak of energy loss can lie far higher. Over 8 eV ε₁ often grazes zero, so the plasmon can be many eV wide, and another zero could have counted. Its energy hasn't been tested against measurement."], "structure": {"cell": {"a": 4.399, "b": 14.374, "c": 3.674}, "sites": [["Y", "4i", 0, 0.1301, 0], ["Mg", "2c", 0.5, 0, 0.5], ["Zn", "4j", 0, 0.2979, 0.5]], "relaxed_in": "r²SCAN", "starting_structure": "a calculated one from the Alexandria database"}, "values": {"unscreened_plasma_energy_of_free_electrons_eV": 4.12, "least_unscreened_plasma_energy_over_polarisations_eV": 3.77, "polarisation_of_plasmon_and_onset": "along c", "lowest_plasmon_eV": 12.37, "interband_onset_eV": null, "reflectance_percent": {"450 nm": 51, "550 nm": 54, "633 nm": 59, "650 nm": 60}, "permittivity_at_633_nm": {"ε1": -6.3, "ε2": 15}, "interband_ε2": {"0.5 eV": 60, "0.75 eV": 34, "1 eV": 22, "1.25 eV": 17, "1.5 eV": 18, "2 eV": 14, "3 eV": 7.2, "5 eV": 6.4}, "plasmonic_quality_−ε1/ε2_at_633_nm": 0.42, "colour_CIELAB": {"L*": 79, "a*": 3, "b*": 3, "C*": 4}, "sunlight_absorbed_by_an_opaque_piece_percent": 41, "daylight_through_a_10_nm_film_percent": 34, "width_of_hyperbolic_range_eV": 0.0, "absorption_of_a_small_sphere_in_water_um2_per_um3": {"400 to 700 nm": 26, "700 to 1350 nm": 7.1}, "mean_interband_ε2_from_800_to_2500_nm": 27}, "ground_state": {"method": "r²SCAN", "program": "dft", "energy_above_hull_meV_per_atom": 30, "magnetic_order": "none"}, "notes_on_the_results": {"notes": ["The free electrons' plasma energy is 4.12 eV (3.8 along a, 3.8 along b and 4.7 along c). The plasmon is given for light polarised along c, where the crystal conducts best. With the transitions between bands, the lowest plasmon lies at 12.37 eV, where that polarisation's ε₁ rises through zero and ε₂, with the free electrons' part, is 0.34.", "Up to 8 eV, the mean ε₂ of the transitions between bands has a local peak of 8.7 at 4.3 eV. For light polarised along c, the ε₂ of the transitions between bands is already over 1 at 0.3 eV, the lowest energy that is looked at, so no onset is given. A clear window, in which it stays under 1 just above the plasmon, is looked for only where the plasmon lies under 5 eV.", "At 633 nm, depending on the polarisation, it reflects 56% along a, 61% along b and 61% along c, a contrast of 6 points by the unrounded values.", "Between 0.5 and 5 eV, a small sphere of it in water absorbs with its most prominent peak at 3.36 eV, where its cross-section for each volume is 53 μm² per μm³ and ε is −3.0 + 5.3i for the polarisation that absorbs most. By 5 eV that cross-section has risen further, to 77. The sphere's plasmon needs ε₁ near −3.5 and a small ε₂.", "From 3.33 eV to 4.49 eV, ε₁ is negative for one polarisation and positive for another, and that is the widest of several such stretches. But to count as hyperbolic it has to be larger in size than ε₂ in both, and no such range is 0.05 eV wide. Within that stretch it comes nearest at 3.50 eV, where ε is 1.9 + 4.3i along a, −2.1 + 4.8i along b and −1.2 + 6.8i along c.", "The remaining notes are on the crystal's structure and ground state.", "Another structure of this formula, one from Alexandria in space group P4/mbm, lies 25 meV per atom below the crystal."]}, "run_times": {"this_property": ["r²SCAN single point with independent-particle optics (5 atoms, 480 k-points, 120-point k-mesh for the optics, 74 bands, k·p interpolation between the k-points): 49 s on 4 vCPUs (Intel Xeon)."]}}